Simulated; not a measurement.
{"formula": "YbCN2", "space_group": "Pnma", "property": "Bader charges", "method": {"name": "r²SCAN, with Bader's analysis of the density", "program": "our DFT code", "known_error": "In our tests on over 100 crystals, our DFT code's and VASP's mean charges of an element differed by 0.01 e in the median, and by about 0.3 e at most, in perchlorates, where our DFT code's match a calculation with all the electrons."}, "notes": ["A Bader charge is not an oxidation state: in a salt it's usually smaller, and in an alloy it also counts how the atoms share the space.", "Our own script averages the atoms' charges, and gives any maximum of the density on a bond between two like atoms of a non-metal or metalloid to those atoms.", "The values leave out spin–orbit coupling.", "The remaining notes are on the crystal's structure and ground state.", "r²SCAN binds trivalent Yb too weakly, by about 0.6 eV for each Yb atom beyond its usual error, and divalent YbCl₂ by 0.4, in our tests against measurement.", "r²SCAN puts ytterbium's filled 4f states too high, so the real gap may be much wider than r²SCAN's.", "The ground state's two gaps alone don't show whether spin–orbit coupling has inverted the bands.", "With spin–orbit coupling a gap in r²SCAN is usually too narrow, unless the bands are inverted, so it needn't be nearer the real one than the gap without."], "structure": {"cell": {"a": 11.749, "b": 3.643, "c": 5.14}, "sites": [["Yb", "4c", 0.1314, 0.25, 0.0897], ["C", "4c", 0.3786, 0.25, 0.0933], ["N", "4c", 0.3234, 0.25, 0.8881], ["N", "4c", 0.4314, 0.25, 0.3004]], "relaxed_in": "r²SCAN", "starting_structure": "a guess, made by putting other elements into another crystal's structure, and relaxing or resizing it with learned potentials"}, "values": {"mean_charges_e": {"Yb": 1.66, "C": 1.64, "N": -1.65}, "mean_basin_volumes_Å3": {"Yb": 14.9, "C": 7.0, "N": 16.6}}, "ground_state": {"method": "r²SCAN", "program": "our DFT code", "energy_above_hull_meV_per_atom": 9, "magnetic_order": "none"}, "notes_on_the_results": {"notes": ["The remaining notes are on the crystal's structure and ground state.", "The crystal lies 9 meV per atom above another structure of this formula, one built by analogy with a form of CaCN₂, in space group R-3m."]}, "run_times": {"this_property": ["Our DFT code, r²SCAN single point with Bader charges (16 atoms, 160 k-points): 54 s on 4 vCPUs (Intel Xeon)."]}}